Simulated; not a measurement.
{"formula": "Fe2O(PO4)", "space_group": "C2/c", "property": "altermagnetism and spin splitting", "method": {"name": "r²SCAN+U (U = 2.5 eV on Fe)", "program": "dft", "known_error": "Its classing of a given order agreed with a second analysis for all 137 antiferromagnets in our tests, and r²SCAN overstated the largest splitting by 40% in the one metal that we set against photoemission (Yang et al., arXiv:2405.12575)."}, "notes": ["These values belong to the calculated collinear order, which may well not be the real one, and another order would have others.", "A mean splitting is over a k-mesh with points where symmetry allows no splitting, which in our tests made it typically 5% too low, and can hide most of a small one.", "The search can miss an order that alternates from cell to cell, which would be no altermagnet. In our tests on 166 altermagnets that such a search had put below all other sorts of order, a missed one cut that lead by over 25% in a quarter of them, and lay below the altermagnet in two.", "The remaining notes are on the crystal's structure and ground state.", "In our tests on oxides, the gap in r²SCAN with a U missed measured ones by 0.5 eV on average, and was about as often too wide as too narrow.", "r²SCAN+U can choose the wrong magnetic order, or give one to a crystal that really has none."], "structure": {"cell": {"a": 7.598, "b": 7.594, "c": 7.279, "beta": 121.05}, "sites": [["Fe", "4a", 0, 0, 0], ["Fe", "4c", 0.25, 0.25, 0], ["P", "4e", 0, 0.3753, 0.25], ["O", "4e", 0, 0.8872, 0.25], ["O", "8f", 0.0379, 0.2571, 0.1031], ["O", "8f", 0.1878, 0.4951, 0.3738]], "relaxed_in": "r²SCAN+U (U = 2.5 eV on Fe)", "starting_structure": "a measured one from the Crystallography Open Database"}, "values": {"is_altermagnet": true, "largest_spin_moment_within_a_sphere_μB": 3.93, "wave_type": "d", "mean_splitting_in_the_top_1_eV_of_filled_states_eV": 0.192, "mean_splitting_in_the_bottom_1_eV_of_empty_states_eV": 0.23, "largest_splitting_in_those_filled_states_eV": 0.549, "is_clearly_below_other_sorts_of_order": null, "best_other_order_less_best_altermagnet_meV_per_magnetic_atom": 27}, "measured": ["Measured on Fe2PO5 (Pnma): ordered moment 4.22 μB (for Fe, the larger of two iron sites, at 12.1 K)."], "ground_state": {"method": "r²SCAN+U", "program": "dft", "energy_above_hull_meV_per_atom": 2, "magnetic_order": "antiferromagnetic"}, "notes_on_the_results": {"notes": ["In the calculated order, spins are parallel out to 2.69 Å, and opposed in all of the Fe1–Fe1 pairs at 3.64 Å and in all of the Fe1–Fe2 pairs at 3.65 Å. An element's sites are numbered as they come in the structure. The real crystal's pattern can be another.", "It is an altermagnet, of d-wave type. No translation or inversion takes one spin's atoms to the other's, but a twofold rotation does. So the two spins' bands are split, with a sign that changes across two surfaces through Γ. Of the orders that were searched, the best that isn't an altermagnet lies 27 meV per Fe higher. That compares the best order of each sort on the structure and k-points of the search's rougher runs, and so leaves out what each gains by relaxing.", "The splittings leave out spin–orbit coupling, and are between each band and the same band of the other spin at its k-point. The largest splitting found in the top 1 eV of the filled states is 0.55 eV, between −0.69 and −0.15 eV from the valence top, at the zone-boundary point k = (0.5, 0.5, −0.5). Bands are paired in order of energy, which understates a splitting where they cross. Here k is in the reciprocal axes of the conventional cell."]}}